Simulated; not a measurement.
{"formula": "Tl2ZrSe3", "space_group": "P2_1/m", "property": "dielectric response", "method": {"name": "r²SCAN perturbation theory for the field, and r²SCAN+rVV10 finite displacements for the vibrations, at 0 K", "program": "dft"}, "notes": ["In our tests on crystals that have gaps under 1.5 eV and no Pb or Bi, the electronic permittivity was up to 40% off.", "The indices and the reflectance, at normal incidence, hold well below the gap and above the vibrations, and the polarisability is by Clausius and Mossotti's relation. A single permittivity is a mean over directions, and the single index and the reflectance follow from the mean electronic permittivity. The principal indices are listed lowest first, and the birefringence is their spread.", "Tensors have x along a and y in the plane of a and b, and a Born tensor is that of the atom at its site's listed position, with a row for each direction of the field. An element's sites are numbered in the structure's order.", "The listed frequencies are harmonic, at Γ and transverse, with each degenerate set given once. Stability away from Γ wasn't calculated.", "The values leave out spin–orbit coupling.", "The remaining notes are on the crystal's structure and ground state.", "Without spin–orbit coupling, a narrow gap in r²SCAN+rVV10 of a compound of Sb, Te, Hg or Tl can be too wide as well as too narrow."], "caution": "Some of these results are doubtful; see the notes after them.", "values": {"static_permittivity": 28.3, "electronic_permittivity": 9.96, "ionic_permittivity": 18.3, "refractive_index": 3.16, "principal_refractive_indices": [3.062, 3.191, 3.213], "birefringence": 0.151, "reflectance_below_the_gap": 0.269, "electronic_polarisability_Å3_per_formula_unit": 30.0, "static_permittivity_tensor": [[28.2, 0, -2.6], [0, 33.4, 0], [-2.6, 0, 23.3]], "electronic_permittivity_tensor": [[10.1, 0, -0.4], [0, 10.2, 0], [-0.4, 0, 9.59]], "born_charges_e": [{"site": "Tl1", "mean": 2.3, "tensor": [[3.7, 0, -0.65], [0, 1.61, 0], [-0.53, 0, 1.58]]}, {"site": "Tl2", "mean": 2.09, "tensor": [[1.79, 0, -0.11], [0, 1.55, 0], [-0.19, 0, 2.93]]}, {"site": "Zr", "mean": 4.98, "tensor": [[3.63, 0, 0.86], [0, 6.97, 0], [0.85, 0, 4.34]]}, {"site": "Se1", "mean": -3.02, "tensor": [[-3.74, 0, -0.41], [0, -2.13, 0], [-0.7, 0, -3.18]]}, {"site": "Se2", "mean": -3.15, "tensor": [[-2.68, 0, 0.37], [0, -4.17, 0], [0.8, 0, -2.59]]}, {"site": "Se3", "mean": -3.21, "tensor": [[-2.71, 0, -0.08], [0, -3.83, 0], [-0.22, 0, -3.08]]}], "infrared_active_frequencies_cm-1": [39, 40, 45, 45, 61, 72, 105, 110, 115, 129, 137, 149, 189, 199, 227], "permittivity_that_each_adds": [0.36, 0.01, 0.65, 0.33, 4.52, 2.31, 0.21, 0.46, 6.93, 0.52, 0.26, 0.13, 0.03, 1.11, 0.52], "other_optical_frequencies_cm-1": [30, 32, 41, 42, 44, 49, 59, 75, 96, 104, 106, 124, 126, 140, 155, 177, 201, 221], "highest_polar_longitudinal_frequency_cm-1": 249}, "structure": {"cell": {"a": 8.101, "b": 3.915, "c": 10.643, "beta": 96.83}, "sites": [["Tl", "2e", 0.0659, 0.25, 0.1581], ["Tl", "2e", 0.7487, 0.25, 0.5036], ["Zr", "2e", 0.4085, 0.25, 0.8335], ["Se", "2e", 0.1279, 0.25, 0.6887], ["Se", "2e", 0.4504, 0.25, 0.2912], ["Se", "2e", 0.6946, 0.25, 0.0134]], "relaxed_in": "r²SCAN+rVV10", "starting_structure": "a calculated one from the Materials Cloud three-dimensional crystals database, as copied in the data set Massive Atomic Diversity"}, "ground_state": {"method": "r²SCAN+rVV10", "program": "dft", "energy_above_hull_meV_per_atom": 0, "magnetic_order": "none"}, "notes_on_the_results": {"notes": ["The least direct gap is only 0.59 eV in r²SCAN+rVV10, whose gaps are usually too narrow, so the electronic permittivity and the figures that grow with it may be too large. In our tests r²SCAN's ε∞ was 7% above measurement in GaAs, but 29% in Cu₂O, whose band edge has d states.", "Of the 18.3 that the ions add to the mean permittivity, 6.93 comes from the vibration at 115 cm⁻¹ (kinetic energy 56% Zr and 43% Se), 4.52 from that at 61 cm⁻¹ (54% Tl and 38% Se) and 2.31 from that at 72 cm⁻¹ (68% Tl and 28% Se). The lowest vibration that adds 0.1 or more is at 39 cm⁻¹ (85% Tl), and adds 0.36. The polar vibrations' mean frequency, weighted by what each adds and taken over inverse squares, is 78 cm⁻¹.", "The lowest optical vibration's kinetic energy is 92% Tl, and the highest one's 67% Zr and 32% Se.", "The structure's symmetry forbids piezoelectricity."], "on_the_method": {"known_error": "In our tests against measurements, in r²SCAN, electronic permittivities over 5, in transition metals' compounds, were typically 16% too high (12 crystals), and static ones from 20 to 40 were 16% off (20, mostly measured at room temperature)."}}, "run_times": {"this_property": ["r²SCAN+rVV10 finite-difference Γ-point phonons with their ground state (12 atoms, 120 k-points): 2.8 min on 16 vCPUs (AMD EPYC).", "r²SCAN DFPT permittivity and Born charges with their ground state (12 atoms, 120 k-points, further k-points of its own for the field's response): 3.1 min on 16 vCPUs (Intel Xeon).", "Together these used 94 vCPU-minutes."]}}